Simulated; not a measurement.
{"step": "a step that breaks Hf142–O256, Hf150–O258, Hf158–O241 and O200–H262 and forms Hf142–O200, Hf157–O258 and O205–H262, which the search gave in place of H in the O vacancy + H on a nearby anion → the vacancy + H₂, in a cell of charge +2", "site": "a vacancy of O", "place": "1.5 Å into the amorphous HfO₂ from interface 2, amorphous InGaZnO₄ over amorphous HfO₂", "stack": "amorphous HfO₂ on amorphous InGaZnO₄", "model": "The clean cell has 260 atoms and is 11.0 × 11.0 Å in the plane. It repeats 14 Å of amorphous InGaZnO₄ and 12 Å of amorphous HfO₂, with no vacuum. The periodic stack has 14 Å of amorphous InGaZnO₄ and 12 Å of amorphous HfO₂, with two abrupt interfaces and no hydrogen. Both glasses were melted and quenched together, with walls to keep their cations from mixing, on the learned potential NEP89, and then annealed on the learned potential PET-MAD, while a restraint kept the layers from polarising along the normal. This one was chosen from 8 that r²SCAN relaxed, by their energies, gaps, built-in fields and odd coordinations. r²SCAN aged it by keeping whichever of 280 local disturbances lowered it, and relaxed its atoms and its period at a fixed area. It is one model of many possible local structures.", "method": "Plane-wave PAW DFT in our DFT code, with waves that fade out about a cutoff of 510 eV and end at 561, the one k-point (¼, ¼, ¼) and 0.01 eV of Gaussian smearing. A model of springs sketched routes for this step, with its possible partners and the sides from which they meet. PET-MAD and another learned potential followed those, and proposed 7 routes. The meta-GGA r²SCAN took a single point at each one's top, and relaxed the ends of each, with all atoms free in a fixed lattice. It ran a climbing-image nudged elastic band of five inner images on 3 of them, and the one with about the lowest top is given, with a preference for the named bonds and for low ends. The screened hybrid HSE06 then relaxed that route's ends and band again. The values in the double range-separated hybrid HISS are single points on HSE06's structures. A charge's periodic images are removed by this study's own solution of Komsa and Pasquarello's model for layered dielectrics. A band edge is the bulk's in the same functional, lined up by the potential in its layer. Every functional's start, top and end were solved with a search for lower electronic states. This is one step at one site of one model, and another mechanism can be lower. The energies have no vibrations, tunnelling or temperature.", "known_errors": "Against 10 measured activation energies of H₂'s reaction with dangling bonds and of the H's loss, with zero-point terms, HSE06 was 0.35 eV off on average (16% of their size). That missed our marks, but beat predicting no change between like cases. The others' mean misses were: HISS 0.36 eV (17%), r²SCAN 0.39 eV (18%). At the Si and Ge of a channel, its barriers counted from H₂ in the gas were on average 0.33 eV too low (21%), and its energies to free an H atom 0.48 eV too high (18%). Some of the measured barriers count from H₂ dissolved in the oxide, which could move that first error by 0.1 eV (6%) either way. Those are all in Si, SiGe, SiC or SiO₂, and no other material's, passivant's or step's energy was checked. In 162 cases drawn at random, a wider search from another seed found a top over 0.1 eV lower in r²SCAN for 11, by up to 1.05 eV (65% of its barrier). In 124 cases, VASP's r²SCAN barrier on the same structures differed by 0.01 eV on average (0.9%).", "notes": ["The path was begun for the named step, so a more direct one between these ends can be much lower.", "In HSE06 and r²SCAN the step between the relaxed ends differs from its name, as H261–H262 is parted at both ends."], "conventions": "The reaction energy is the end's less the start's. Each is this route's own local minimum, with the reactants or the products side by side, and their lowest form can lie well under it. Atoms keep their numbers in the clean stack, but for added ones and the site's own H, which follow those, and z runs across the layers. Each near atom is given in one periodic image, so a bond may cross the cell's edge. An IAO charge is an atom's charge in our DFT code's intrinsic atomic orbitals. This thin cell's gap is wider than the bulk's, so it can hold a carrier on atoms that it would leave in a thick layer.", "bonds_in_HSE06": {"broken": ["Hf142–O256", "Hf150–O258", "Hf158–O241", "O200–H262"], "formed": ["Hf142–O200", "Hf157–O258", "O205–H262"]}, "barrier_eV": {"HSE06": 1.49, "HISS": 1.62, "r²SCAN": 1.34}, "reverse_barrier_eV": {"HSE06": 1.46, "HISS": 1.63, "r²SCAN": 1.3}, "reaction_energy_eV": {"HSE06": 0.03, "HISS": -0.01, "r²SCAN": 0.04}, "agreement_of_the_functionals": {"spread_of_the_barrier": "0.28 eV, or 19% of HSE06's barrier", "all_give_the_reaction_energy_one_sign": false}, "paths": {"HSE06": {"distance_along_it_angstrom": [0.0, 1.41, 2.77, 4.07, 4.98, 6.32, 7.47], "uncorrected_energy_eV": [0.0, 0.03, 0.15, 1.53, 1.32, 0.07, 0.02], "lengths_angstrom": {"In31–H261": [1.79, 1.77, 1.75, 2.09, 2.06, 1.77, 1.8], "Hf142–O200": [2.87, 3.14, 3.49, 3.42, 3.18, 3.2, 2.33], "Hf142–O256": [2.77, 2.56, 2.45, 2.45, 2.49, 2.62, 3.26], "Hf150–O258": [2.24, 3.15, 3.17, 3.15, 3.15, 3.13, 3.08], "Hf157–O258": [3.29, 2.38, 2.33, 2.41, 2.33, 2.15, 2.16], "Hf157–H261": [3.18, 3.54, 3.69, 3.54, 3.44, 3.66, 3.65], "Hf158–O241": [2.52, 2.97, 2.99, 2.98, 2.97, 2.9, 2.95], "O200–H262": [0.96, 0.96, 0.98, 1.6, 2.32, 2.36, 2.99], "O205–H262": [2.95, 2.67, 1.79, 2.18, 1.29, 0.97, 0.97], "H261–H262": [2.82, 2.47, 1.79, 0.82, 1.01, 1.68, 1.75]}}, "r²SCAN": {"distance_along_it_angstrom": [0.0, 1.48, 2.57, 3.88, 4.8, 6.07, 7.2], "uncorrected_energy_eV": [0.0, 0.03, 0.15, 1.37, 1.02, 0.06, 0.02], "lengths_angstrom": {"In31–H261": [1.79, 1.76, 1.76, 2.08, 2.02, 1.78, 1.8], "Hf142–O200": [2.91, 3.18, 3.43, 3.39, 3.17, 3.21, 2.36], "Hf142–O256": [2.66, 2.56, 2.44, 2.44, 2.47, 2.57, 3.22], "Hf150–O258": [2.25, 3.16, 3.17, 3.14, 3.15, 3.13, 3.08], "Hf157–O258": [3.26, 2.35, 2.32, 2.4, 2.31, 2.15, 2.15], "Hf157–H261": [3.2, 3.58, 3.69, 3.56, 3.5, 3.64, 3.64], "Hf158–O241": [2.52, 2.96, 2.98, 2.97, 2.96, 2.88, 2.94], "O200–H262": [0.97, 0.97, 0.98, 1.67, 2.34, 2.36, 2.94], "O205–H262": [2.96, 2.51, 1.87, 2.16, 1.21, 0.98, 0.97], "H261–H262": [2.81, 2.29, 1.8, 0.81, 1.08, 1.65, 1.73]}}}, "hydrogen's_vibrations_in_r²SCAN": {"moving_atoms_with_all_others_held": ["H262"], "harmonic_modes_per_cm": {"start": [532, 837, 3612], "top": [701, 913, 2169], "end": [550, 866, 3528]}, "note": "The top's unstable mode needs atoms that are held here, so it isn't among these, and the top's zero-point term keeps a mode too many.", "zero_point_energy_to_add_eV": {"barrier": {"H": -0.074, "D": -0.053}, "reverse_barrier": {"H": -0.072, "D": -0.051}, "reaction_energy": {"H": -0.002, "D": -0.002}}}, "rates": {"about": "Estimates as (kT/h) exp(−barrier/kT), with any zero-point term above, and with no entropy or tunnelling. They are for atoms that already lie as at that end, so the supply of a reactant isn't in them. A barrier under 0.15 eV has none, nor has a path with no top between its ends, or an end that is held or that lies over a dip. The isotope ratio is from the harmonic partition functions of the modes above. An error of 0.1 eV is a factor of 18 at 125 °C, and of 6 at 400 °C.", "forward at 125 °C": {"log10_per_second": {"HSE06": -5.0, "HISS": -6.7, "r²SCAN": -3.1}, "spread_in_decades": 3.6, "rate_over_that_with_D_for_every_moving_H": 2.0}, "forward at 400 °C": {"log10_per_second": {"HSE06": 2.5, "HISS": 1.6, "r²SCAN": 3.7}, "spread_in_decades": 2.1, "rate_over_that_with_D_for_every_moving_H": 1.5}, "reverse at 125 °C": {"log10_per_second": {"HSE06": -4.7, "HISS": -6.8, "r²SCAN": -2.6}, "spread_in_decades": 4.2, "rate_over_that_with_D_for_every_moving_H": 1.9}, "reverse at 400 °C": {"log10_per_second": {"HSE06": 2.8, "HISS": 1.5, "r²SCAN": 4.0}, "spread_in_decades": 2.5, "rate_over_that_with_D_for_every_moving_H": 1.5}}, "electrons_in_HSE06": {"gap of amorphous InGaZnO₄, eV": 2.62, "start": {"iao_charges": {"H261": -0.23, "H262": 0.37, "In31": 1.04, "Hf152": 1.56, "Hf151": 1.5, "Hf157": 1.57, "O200": -0.79}}, "top": {"iao_charges": {"H261": -0.14, "H262": 0.2, "In31": 1.21, "Hf152": 1.57, "Hf151": 1.49, "Hf157": 1.59, "O200": -0.78}}, "end": {"iao_charges": {"H261": -0.26, "H262": 0.37, "In31": 1.06, "Hf152": 1.55, "Hf151": 1.5, "Hf157": 1.61, "O200": -0.83}}}, "ends_in_HSE06": {"start": [{"atom": "H261", "bonds_angstrom": {"In31": 1.788, "Hf151": 2.157}, "bond_angles_degrees": [121.8]}, {"atom": "H262", "bonds_angstrom": {"O200": 0.963}}, {"atom": "In31", "bonds_angstrom": {"H261": 1.788, "O62": 2.058, "O75": 2.127, "O233": 2.135, "O207": 2.296}}, {"atom": "Hf152", "bonds_angstrom": {"O233": 2.01, "O67": 2.033, "O224": 2.073, "O107": 2.125, "O192": 2.143, "O231": 2.156}}, {"atom": "Hf151", "bonds_angstrom": {"O106": 1.963, "O61": 2.005, "O100": 2.032, "O200": 2.152, "O192": 2.153, "H261": 2.157}}, {"atom": "Hf157", "bonds_angstrom": {"O205": 1.978, "O86": 1.98, "O138": 1.999, "O224": 2.064, "O71": 2.169}}, {"atom": "O200", "bonds_angstrom": {"H262": 0.963, "Hf151": 2.152, "Hf154": 2.351}, "bond_angles_degrees": [99.5, 115.6, 134.6]}], "end": [{"atom": "H261", "bonds_angstrom": {"In31": 1.799, "Hf151": 2.181}, "bond_angles_degrees": [124.4]}, {"atom": "H262", "bonds_angstrom": {"O205": 0.966}}, {"atom": "In31", "bonds_angstrom": {"H261": 1.799, "O62": 2.051, "O75": 2.107, "O233": 2.125, "O207": 2.284}}, {"atom": "Hf152", "bonds_angstrom": {"O233": 2.012, "O224": 2.028, "O67": 2.037, "O192": 2.112, "O231": 2.125, "O107": 2.182}}, {"atom": "Hf151", "bonds_angstrom": {"O106": 1.953, "O200": 2.016, "O61": 2.091, "O100": 2.104, "H261": 2.181, "O192": 2.196}}, {"atom": "Hf157", "bonds_angstrom": {"O86": 1.993, "O224": 2.039, "O138": 2.041, "O71": 2.155, "O258": 2.157, "O205": 2.283}}, {"atom": "O200", "bonds_angstrom": {"Hf151": 2.016, "Hf154": 2.275, "Hf142": 2.325}, "bond_angles_degrees": [96.8, 123.9, 134.8]}]}, "near_atoms_in_HSE06_angstrom": {"start": {"H262": [-1.69, -0.89, -1.08], "H261": [0.13, 0.0, 0.88], "O200": [-1.45, 0.03, -1.25], "Hf151": [-1.5, 1.34, 0.45], "O205": [1.25, -0.89, -1.36], "In31": [0.98, 0.01, 2.45], "O244": [3.12, -0.08, 0.49], "Hf154": [0.05, -0.3, -3.04], "O192": [-2.37, -0.06, 1.84], "O100": [-0.28, 2.6, -0.57], "O224": [-0.81, -3.05, 0.6], "Hf157": [0.73, -2.69, -0.72], "O233": [-0.34, -1.51, 3.16], "O61": [-0.98, 2.58, 1.94], "Hf152": [-1.93, -2.14, 2.09], "O71": [-0.65, -2.39, -2.36], "O207": [1.63, 2.18, 2.07], "Hf175": [3.26, -0.2, -1.75], "O86": [2.17, -3.08, 0.58], "O106": [-3.27, 1.89, -0.21], "O241": [-0.34, 1.76, -3.41], "Hf150": [0.47, 3.81, 0.94], "O75": [-0.02, 0.89, 4.11], "O120": [-1.81, -0.46, -4.04], "O62": [2.66, -1.05, 2.97], "O184": [-2.83, -3.59, -1.2], "O138": [1.73, -3.61, -2.19], "Hf142": [-4.26, 0.5, -1.6], "O135": [-3.87, -1.41, -2.16], "Hf158": [-0.45, 3.97, -2.2], "Hf153": [-2.59, -2.64, -3.18], "O67": [-3.4, -3.23, 1.22], "O107": [-1.41, -3.85, 3.24], "O231": [-2.92, -1.93, 4.0], "O256": [5.35, 1.83, 0.38], "O258": [-0.37, 5.22, -0.59]}, "top, those over 0.1 Å from the start": {"H262": [0.0, 0.0, 0.0], "H261": [0.26, 0.18, 0.76], "O200": [-1.08, 0.24, -1.17], "Hf151": [-1.56, 1.46, 0.3], "O205": [1.3, -1.12, -1.35], "In31": [1.22, 0.01, 2.61], "O244": [2.72, -0.07, 0.95], "Hf154": [-0.01, -0.34, -2.91], "O192": [-2.27, 0.1, 1.89], "O100": [-0.4, 3.0, -0.48], "Hf157": [0.66, -2.99, -0.78], "O233": [-0.18, -1.5, 2.94], "Hf152": [-1.92, -1.98, 2.01], "O207": [1.64, 2.18, 2.18], "Hf175": [3.19, -0.3, -1.81], "O106": [-3.31, 2.03, -0.29], "O241": [-0.31, 1.65, -3.53], "Hf150": [0.58, 3.69, 1.14], "O120": [-1.88, -0.53, -3.94], "O62": [2.81, -1.14, 3.23], "O184": [-2.93, -3.45, -1.17], "O138": [1.71, -3.74, -2.34], "Hf142": [-4.46, 0.55, -1.54], "O135": [-4.03, -1.34, -2.16], "Hf158": [-0.46, 4.29, -2.16], "Hf153": [-2.66, -2.54, -3.12], "O107": [-1.32, -3.77, 3.19], "O231": [-2.81, -1.86, 3.94], "O256": [5.36, 1.64, 0.31], "O258": [-0.43, 5.87, -0.88]}, "end, those over 0.1 Å from the start": {"H262": [1.2, -0.52, -0.42], "O200": [-1.54, 0.24, -1.33], "Hf151": [-1.5, 1.36, 0.34], "O205": [1.18, -1.03, -1.24], "Hf154": [-0.03, -0.3, -2.94], "O100": [-0.34, 2.91, -0.49], "O224": [-0.86, -3.0, 0.69], "Hf157": [0.59, -3.18, -0.74], "O61": [-0.92, 2.47, 2.02], "O207": [1.67, 2.12, 2.14], "Hf175": [3.5, -0.18, -1.84], "O241": [-0.23, 1.68, -3.48], "Hf150": [0.6, 3.65, 1.15], "O138": [1.8, -3.62, -2.32], "Hf142": [-3.83, 0.4, -1.7], "O135": [-3.89, -1.53, -2.21], "Hf158": [-0.39, 4.29, -2.13], "O107": [-1.5, -3.92, 3.13], "O256": [5.33, 1.94, 0.5], "O258": [-0.31, 5.86, -0.8]}}, "other_routes_in_r²SCAN": ["Its top lies 0.11 eV over the given one's, and in it O205–H261 also forms and H261–H262 doesn't change as named.", "Its top lies 0.07 eV over the given one's, and in it O205–H261 also forms and H261–H262 doesn't change as named."], "run_times": ["r²SCAN relaxation in our DFT code (260 atoms): 120 s on 16 vCPUs (AMD EPYC).", "r²SCAN single point with a search for lower states in our DFT code, 4 runs (260 to 261 atoms): 162 to 528 s each on 32 vCPUs (AMD EPYC, Intel Xeon).", "sketches of the reaction's routes from a model of springs: 8 s on 2 vCPUs (AMD EPYC).", "searches for saddles and their ends with a learned potential, and not DFT (261 atoms): 51 s on one shared H100.", "r²SCAN single point in our DFT code, 7 runs (261 atoms): 62 to 140 s each on 16 vCPUs (AMD EPYC, Intel Xeon).", "r²SCAN relaxation of a reaction's end in our DFT code, 14 runs (261 atoms): 220 to 514 s each on 16 vCPUs (AMD EPYC, Intel Xeon).", "search of the reaction's routes with the learned potential PET-MAD (261 atoms): 1,921 s on 16 vCPUs (AMD EPYC).", "r²SCAN elastic band in our DFT code, 3 runs (261 atoms): 875 to 3,398 s each on 32 vCPUs (AMD EPYC, Intel Xeon).", "HSE06 relaxation in our DFT code (260 atoms): 395 s on 32 vCPUs (AMD EPYC).", "HSE06 single point with a search for lower states in our DFT code (260 atoms): 70 s on one H100.", "HSE06 relaxation of a reaction's end in our DFT code, 2 runs (261 atoms): 24 to 26 s each on one H200.", "HSE06 elastic band in our DFT code (261 atoms): 193 s on one H200.", "HSE06 single point with a search for lower states in our DFT code, 3 runs (261 atoms): 57 to 62 s each on one H200.", "HISS single point with a search for lower states in our DFT code, 4 runs (260 to 261 atoms): 76 to 98 s each on one H200.", "r²SCAN displacements of hydrogen in our DFT code, 3 runs (261 atoms): 376 to 507 s each on 16 vCPUs (Intel Xeon)."]}